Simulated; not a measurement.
{"formula": "Tl3YSe3", "space_group": "P2_1/m", "property": "Bader charges", "method": {"name": "r²SCAN+rVV10, with Bader's analysis of the density", "program": "our DFT code", "known_error": "In our tests on over 100 crystals, our DFT code's and VASP's mean charges of an element differed by 0.01 e in the median, and by about 0.3 e at most, in perchlorates, where our DFT code's match a calculation with all the electrons."}, "notes": ["Sites are numbered by element in the order of the structure's list, and are given only where an element's atoms differ by 0.05 e or more.", "A Bader charge is not an oxidation state: in a salt it's usually smaller, and in an alloy it also counts how the atoms share the space.", "Our own script averages the atoms' charges, and gives any maximum of the density on a bond between two like atoms of a non-metal or metalloid to those atoms.", "The values leave out spin–orbit coupling.", "The remaining notes are on the crystal's structure and ground state.", "Without spin–orbit coupling, a narrow gap in r²SCAN+rVV10 of a compound of Sb, Te, Hg or Tl can be too wide as well as too narrow.", "With spin–orbit coupling a gap in r²SCAN+rVV10 is usually too narrow, so it needn't be nearer the real one than the gap without."], "values": {"mean_charges_e": {"Tl": 0.48, "Y": 1.95, "Se": -1.13}, "charges_of_unlike_sites_e": {"Tl1": 0.53, "Tl2": 0.44, "Tl3": 0.49, "Se1": -1.14, "Se2": -1.01, "Se3": -1.26}, "mean_basin_volumes_Å3": {"Tl": 35.1, "Y": 15.2, "Se": 32.5}}, "structure": {"cell": {"a": 8.795, "b": 4.175, "c": 12.036, "beta": 97.18}, "sites": [["Tl", "2e", 0.1012, 0.25, 0.3485], ["Tl", "2e", 0.1784, 0.25, 0.8547], ["Tl", "2e", 0.6714, 0.25, 0.8867], ["Y", "2e", 0.6093, 0.25, 0.3833], ["Se", "2e", 0.167, 0.25, 0.602], ["Se", "2e", 0.5765, 0.25, 0.1457], ["Se", "2e", 0.6164, 0.25, 0.6215]], "relaxed_in": "r²SCAN+rVV10", "starting_structure": "a calculated one from the Alexandria database"}, "ground_state": {"method": "r²SCAN+rVV10", "program": "our DFT code", "energy_above_hull_meV_per_atom": 8, "magnetic_order": "none"}, "run_times": {"this_property": ["Our DFT code, r²SCAN+rVV10 single point with Bader charges (14 atoms, 96 k-points): 8 s on 16 vCPUs (AMD EPYC)."]}}